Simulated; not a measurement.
{"formula": "BaCaAu2In2", "space_group": "P-3m1", "property": "surface energy and work function", "of": {"face": "(1 0 -1 0)", "termination": "half a plane of BaCa, with AuIn at 1.41 Å beneath it as cut"}, "method": {"name": "r²SCAN on a slab", "program": "dft", "known_error": "In our r²SCAN tests, work functions were 0.2 eV too low on average and up to 0.7 (37 faces of 16 crystals), and five elements' mean surface energies within 21% of measurement; compounds' are untested."}, "notes": ["The surface stress is rough: in our test on one face of a metal, it went from 0.8 to 1.9 N/m with the mesh and the thickness.", "The cut leaves half of one plane on each side, and a face that ends in a whole plane can have very different values.", "The slab is bare and stoichiometric. A learned potential (PET-OMat) chose its cut and starting positions, from which r²SCAN relaxed it. A reconstruction may have been missed, and no other thickness was tried.", "The values leave out spin–orbit coupling."], "values": {"surface_energy_J_per_m2": 0.91, "work_function_eV": 2.81, "tensile_surface_stress_averaged_over_directions_N_per_m": 0.2, "outer_atoms_move_out_from_slab_middle_A": {"Ba": -0.59, "Ca": -0.23}}, "structure": {"cell": {"a": 4.871, "c": 8.042}, "sites": [["Ba", "1a", 0, 0, 0], ["Ca", "1b", 0, 0, 0.5], ["Au", "2d", "1/3", "2/3", 0.3081], ["In", "2d", "1/3", "2/3", 0.6966]], "relaxed_in": "r²SCAN", "starting_structure": "a calculated one from the Alexandria database", "slab": {"atoms": 48, "thickness_A": 16.9, "surface_cell": {"a": 8.04, "b": 9.74, "gamma": 90.0}}}, "ground_state": {"method": "r²SCAN", "program": "dft", "energy_above_hull_meV_per_atom": 24, "magnetic_order": "none"}, "notes_on_the_results": {"notes": ["The cut breaks 7.7 Ba–Au (3.75 Å), 7.7 Ba–In (3.72 Å), 7.7 Ca–Au (3.21 Å), 7.7 Ca–In (3.23 Å) and 5.1 Au–In (2.81 Å) bonds per nm², for the two new faces together.", "Another cut of this face gives 0.89 J/m², as the mean of its two sides.", "Another cut of this face gives 0.87 J/m², as the mean of its two sides."]}, "run_times": {"this_property": ["The learned potential PET-OMat, first guess at the structure, which DFT may not use (6 atoms): 8 s on 4 vCPUs (AMD EPYC).", "The learned potential PET-OMat, screening and relaxations of candidate slabs, 3 runs (at most 112 atoms): from 46 s (1 face) to 3.3 min (12 faces) on 16 vCPUs (AMD EPYC), summing to 5.3 min.", "r²SCAN relaxation in a fixed cell, 7 runs (cell with vacuum): from 25 s (12 atoms, 64 k-points, 4 steps) to 5.7 min (48 atoms, 24 k-points, 5 steps) on 16 vCPUs (Intel Xeon), summing to 18 min.", "r²SCAN single point, 4 runs: from 45 s (6 atoms, 1,296 k-points) to 2.4 min (6 atoms, 1,344 k-points) on 4 vCPUs (Intel Xeon), summing to 6.5 min.", "r²SCAN single point, 10 runs: from 61 s (24 atoms, 84 k-points, cell with vacuum) to 5.1 min (48 atoms, 48 k-points, cell with vacuum) on 16 vCPUs (Intel Xeon), summing to 21 min.", "Together these used 12 vCPU-hours.", "These runs were for 7 cuts of its faces together."]}}